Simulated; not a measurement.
{"formula": "LaYAl2", "space_group": "Amm2", "property": "electric field gradients and quadrupole couplings", "method": {"name": "r²SCAN", "program": "dft", "known_error": "In our tests on 74 crystals, none a known magnet or with a U, 83 quadrupole couplings lay typically 10% from the measured ones, but small ones can be far off, and in four salts with nearly degenerate d orbitals Fe's Mössbauer splittings were mostly 1.6 to 3 times too large."}, "notes": ["The gradients are for atoms at rest. Vzz is the tensor's principal value of largest size. A coupling is the size of eQVzz/h, for the isotope's tabulated quadrupole moment Q (Stone, IAEA, INDC(NDS)-0833, 2021). A site's number counts its element's sites in the structure's order.", "The gradients are those of the magnetic state, whose order, uneven filling of the orbitals or slight distortion can give a site a gradient or an asymmetry that the structure's symmetry forbids. Where it makes a site's atoms differ, the largest is given. An NQR line leaves out the hyperfine field of that order, which would split it."], "caution": "Some of these results are doubtful; see the notes after them.", "values": {"sites": {"La": {"Vzz_1e21_V_per_m2": 2.27, "asymmetry": 0.37, "isotope": "139La", "quadrupole_coupling_size_MHz": 11.3, "highest_NQR_line_MHz": 2.39}, "Y": {"Vzz_1e21_V_per_m2": 0.74, "asymmetry": 0.88}, "Al1": {"Vzz_1e21_V_per_m2": 0.45, "asymmetry": 0.22, "Vzz_axis": "along a", "isotope": "27Al", "quadrupole_coupling_size_MHz": 1.58, "highest_NQR_line_MHz": 0.471}, "Al2": {"Vzz_1e21_V_per_m2": -0.66, "asymmetry": 0.26, "Vzz_axis": "along b", "isotope": "27Al", "quadrupole_coupling_size_MHz": 2.32, "highest_NQR_line_MHz": 0.688}}}, "structure": {"cell": {"a": 4.276, "b": 4.548, "c": 11.48}, "sites": [["La", "2a", 0, 0, 0], ["Y", "2b", 0.5, 0, 0.2772], ["Al", "2a", 0, 0, 0.7135], ["Al", "2b", 0.5, 0, 0.5771]], "relaxed_in": "r²SCAN", "starting_structure": "a calculated one from the Alexandria database"}, "ground_state": {"method": "r²SCAN", "program": "dft", "energy_above_hull_meV_per_atom": 49, "magnetic_order": "ferromagnetic", "kind_of_order_is_decided_in_this_method": false}, "notes_on_the_results": {"notes": ["By Löwdin's projections, Al1's p orbital along the axis of Vzz holds 0.76 electrons, and the two across it 0.89 each on average; Al2's p orbital along the axis of Vzz holds 0.87 electrons, and the two across it 0.81 each on average. These counts move charge from anions to cations, so they compare only between sites with like neighbours, and to about 0.03 electron. In our tests an imbalance of under 0.2 electron followed the gradient poorly.", "At La and Y, a coarser mesh of k-points may change the gradient by up to a quarter, or by 0.04 × 10²¹ V/m² where it is small.", "Where the asymmetry is near 1, Vzz's sign and axis say little.", "The remaining notes are on the crystal's structure and ground state.", "The crystal's relaxation moved far from the starting structure.", "The magnetic order is undecided, since the lowest states are too close to rank with confidence. DFT often gives a metal weak moments that the real one lacks, so this one's may not be real."]}, "run_times": {"this_property": ["r²SCAN single point with electric field gradients, 2 runs (4 atoms, spin-polarised): 78 s (3,600 k-points) and 2.1 min (9,600 k-points) on 16 vCPUs.", "r²SCAN single point (4 atoms, 1,944 k-points, spin-polarised): 60 s on 16 vCPUs (Intel Xeon).", "Together these used 70 vCPU-minutes."]}}